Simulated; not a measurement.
{"material": "amorphous Ta₀.₇Si₀.₃O₂.₃₅ on GaN", "family": "amorphous insulators on GaN and silicon carbide", "design": {"channel": "GaN", "host": "Ta", "guest": "Si", "share": 0.3, "nitrogen": 0}, "what": "one periodic stack of amorphous Ta₀.₇Si₀.₃O₂.₃₅ and GaN(0001), with two interfaces", "formula": "Ga120Ta22H18N120O84Si10", "method": "Quenched from the melt with the learned potential PET-MAD, and partly relaxed in r²SCAN with the channel's inner planes held. The barriers use this stack's line-up, HSE06 edges for the channel, and dielectric-dependent PBE0 edges for the vibrating glass. The channel is two mirrored halves, whose backs are capped with hydrogen and face each other across a gap.", "check_against_measurements": {"summary": "Barriers for holes were compared with 18 photoemission values from three groups, mostly of simple oxides on GaN. A change of insulator within one group's values was 0.63 eV off, against 1.03 eV for predicting no change, but among the metal oxides alone it was hardly better than predicting no change. Barriers for electrons failed the same check (1.6 eV off, no better than no change), and oxynitrides, the interface's own dipole and the other properties are unchecked.", "properties": {"barrier for holes": {"bar": "missed, with an error in a change of 0.63 eV, where 0.5 was allowed and predicting no change gives 1.03", "least_change_taken_as_resolved": "0.65 eV"}}, "failed": {"barrier for electrons": "an error in a change of 1.63 eV, against a bar of 0.50 and 1.60 for predicting no change"}}, "known_limit": "Against 12 measured cases on GaN and SiC, ten of this method's conduction edges were within about 0.8 eV, as often high as low. MgO's was about 3 eV too low, and that of an oxide of Al and Ti 1.5 eV too high. So a change in the barrier for electrons between insulators was no better than predicting none.", "caveats": ["By our own rule, a cell is partly crystallised if its cations' strongest Bragg peak is over half a perfect crystal's. Glassy ones have 0.15 to 0.4 of it, and some lie between.", "The hybrid's gaps of these glasses can miss those of real films by about 2 eV either way. Silica's is 9.9 eV against a measured 8.9 (Afanas'ev and Stesmans, 2000), and MgO's barriers on GaN are 2.3 eV for holes and 0.1 for electrons, against a measured 1.2 and 2.8 (Supardan and colleagues, 2019)."], "against_photoemission": "This very pair wasn't compared. In the check's Ta₂O₅ on GaN, the insulator's conduction edge over the channel's valence edge is 0.78 eV above one group's measured value, and the barrier for holes is 0.44 eV above one group's measured value. This design may miss by another amount.", "quench_ps": 13.8, "partly_crystallised": false, "strongest_bragg_peak_of_the_cations": 0.223, "barriers_ev": {"electrons": 1.553, "holes": 1.478}, "r2scan_gap_at_one_k_point_ev": 2.273, "largest_force_left_ev_angstrom": 0.347, "structure_from_learned_potential": {"lattice_angstrom": [[9.567, 5.524, 0.0], [-9.567, 5.524, 0.0], [0.0, 0.0, 46.442]], "sites_fractional": [["Ga", 0.0045, 0.4991, 0.6043], ["Ga", 0.1716, 0.8374, 0.6062], ["Ga", 0.9991, 0.9944, 0.6045], ["Ga", 0.1772, 0.3378, 0.6056], ["Ga", 0.3338, 0.6721, 0.601], ["Ga", 0.3351, 0.1709, 0.6089], ["Ga", 0.5009, 0.5171, 0.6021], ["Ga", 0.6719, 0.8366, 0.5965], ["Ga", 0.5064, 0.0009, 0.6047], ["Ga", 0.6687, 0.3294, 0.607], ["Ga", 0.8299, 0.6623, 0.6042], ["Ga", 0.842, 0.1658, 0.6029], ["N", 0.1639, 0.6702, 0.5903], ["N", 0.3389, 0.0071, 0.5927], ["N", 0.1686, 0.1644, 0.5926], ["N", 0.3321, 0.5047, 0.5884], ["N", 0.502, 0.837, 0.5875], ["N", 0.5018, 0.3401, 0.5941], ["N", 0.6727, 0.669, 0.587], ["N", 0.8437, 0.0039, 0.5874], ["N", 0.6733, 0.1668, 0.5904], ["N", 0.8342, 0.4953, 0.5918], ["N", 0.0012, 0.8287, 0.5915], ["N", 0.009, 0.335, 0.5907], ["Ga", 0.1654, 0.6674, 0.5483], ["Ga", 0.3341, 0.0013, 0.5495], ["Ga", 0.1671, 0.1663, 0.5495], ["Ga", 0.3327, 0.5002, 0.5473], ["Ga", 0.4994, 0.8343, 0.5467], ["Ga", 0.5001, 0.3334, 0.5498], ["Ga", 0.6677, 0.6661, 0.5463], ["Ga", 0.836, 0.0019, 0.5466], ["Ga", 0.6675, 0.1664, 0.5486], ["Ga", 0.8331, 0.4987, 0.5491], ["Ga", 0.0, 0.8325, 0.549], ["Ga", 0.0018, 0.3337, 0.5486], ["N", 0.0, 0.5, 0.5344], ["N", 0.1667, 0.8333, 0.5344], ["N", 0.0, 0.0, 0.5344], ["N", 0.1667, 0.3333, 0.5344], ["N", 0.3333, 0.6667, 0.5344], ["N", 0.3333, 0.1667, 0.5344], ["N", 0.5, 0.5, 0.5344], ["N", 0.6667, 0.8333, 0.5344], ["N", 0.5, 0.0, 0.5344], ["N", 0.6667, 0.3333, 0.5344], ["N", 0.8333, 0.6667, 0.5344], ["N", 0.8333, 0.1667, 0.5344], ["Ga", 0.0, 0.5, 0.4923], ["Ga", 0.1667, 0.8333, 0.4923], ["Ga", 0.0, 0.0, 0.4923], ["Ga", 0.1667, 0.3333, 0.4923], ["Ga", 0.3333, 0.6667, 0.4923], ["Ga", 0.3333, 0.1667, 0.4923], ["Ga", 0.5, 0.5, 0.4923], ["Ga", 0.6667, 0.8333, 0.4923], ["Ga", 0.5, 0.0, 0.4923], ["Ga", 0.6667, 0.3333, 0.4923], ["Ga", 0.8333, 0.6667, 0.4923], ["Ga", 0.8333, 0.1667, 0.4923], ["N", 0.1667, 0.6667, 0.4785], ["N", 0.3333, 1.0, 0.4785], ["N", 0.1667, 0.1667, 0.4785], ["N", 0.3333, 0.5, 0.4785], ["N", 0.5, 0.8333, 0.4785], ["N", 0.5, 0.3333, 0.4785], ["N", 0.6667, 0.6667, 0.4785], ["N", 0.8333, 1.0, 0.4785], ["N", 0.6667, 0.1667, 0.4785], ["N", 0.8333, 0.5, 0.4785], ["N", 0.0, 0.8333, 0.4785], ["N", 1.0, 0.3333, 0.4785], ["Ga", 0.1667, 0.6667, 0.4364], ["Ga", 0.3333, 1.0, 0.4364], ["Ga", 0.1667, 0.1667, 0.4364], ["Ga", 0.3333, 0.5, 0.4364], ["Ga", 0.5, 0.8333, 0.4364], ["Ga", 0.5, 0.3333, 0.4364], ["Ga", 0.6667, 0.6667, 0.4364], ["Ga", 0.8333, 1.0, 0.4364], ["Ga", 0.6667, 0.1667, 0.4364], ["Ga", 0.8333, 0.5, 0.4364], ["Ga", 0.0, 0.8333, 0.4364], ["Ga", 1.0, 0.3333, 0.4364], ["N", 0.0, 0.5, 0.4226], ["N", 0.1667, 0.8333, 0.4226], ["N", 0.0, 0.0, 0.4226], ["N", 0.1667, 0.3333, 0.4226], ["N", 0.3333, 0.6667, 0.4226], ["N", 0.3333, 0.1667, 0.4226], ["N", 0.5, 0.5, 0.4226], ["N", 0.6667, 0.8333, 0.4226], ["N", 0.5, 0.0, 0.4226], ["N", 0.6667, 0.3333, 0.4226], ["N", 0.8333, 0.6667, 0.4226], ["N", 0.8333, 0.1667, 0.4226], ["Ga", 0.0, 0.5, 0.3804], ["Ga", 0.1667, 0.8333, 0.3804], ["Ga", 0.0, 0.0, 0.3804], ["Ga", 0.1667, 0.3333, 0.3804], ["Ga", 0.3333, 0.6667, 0.3804], ["Ga", 0.3333, 0.1667, 0.3804], ["Ga", 0.5, 0.5, 0.3804], ["Ga", 0.6667, 0.8333, 0.3804], ["Ga", 0.5, 0.0, 0.3804], ["Ga", 0.6667, 0.3333, 0.3804], ["Ga", 0.8333, 0.6667, 0.3804], ["Ga", 0.8333, 0.1667, 0.3804], ["N", 0.1667, 0.6667, 0.3667], ["N", 0.3333, 1.0, 0.3667], ["N", 0.1667, 0.1667, 0.3667], ["N", 0.3333, 0.5, 0.3667], ["N", 0.5, 0.8333, 0.3667], ["N", 0.5, 0.3333, 0.3667], ["N", 0.6667, 0.6667, 0.3667], ["N", 0.8333, 1.0, 0.3667], ["N", 0.6667, 0.1667, 0.3667], ["N", 0.8333, 0.5, 0.3667], ["N", 0.0, 0.8333, 0.3667], ["N", 1.0, 0.3333, 0.3667], ["H", 0.3333, 1.0, 0.3447], ["H", 0.1667, 0.1667, 0.3447], ["H", 0.3333, 0.5, 0.3447], ["H", 0.5, 0.8333, 0.3447], ["H", 0.6667, 0.6667, 0.3447], ["H", 0.6667, 0.1667, 0.3447], ["H", 0.8333, 0.5, 0.3447], ["H", 0.0, 0.8333, 0.3447], ["H", 1.0, 0.3333, 0.3447], ["Ga", 0.9998, 0.5036, 0.9999], ["Ga", 0.1639, 0.829, 0.0009], ["Ga", 0.0042, 0.0019, 0.0006], ["Ga", 0.1662, 0.3315, 0.9996], ["Ga", 0.3346, 0.6704, 0.9973], ["Ga", 0.3316, 0.1668, 0.0045], ["Ga", 0.5022, 0.495, 0.9967], ["Ga", 0.6625, 0.8395, 1.0], ["Ga", 0.4933, 0.9984, 0.0003], ["Ga", 0.6707, 0.3322, 0.0014], ["Ga", 0.8335, 0.671, 0.9999], ["Ga", 0.8354, 0.1658, 0.9997], ["N", 0.1698, 0.6665, 0.0139], ["N", 0.3299, 0.9971, 0.0153], ["N", 0.1646, 0.1673, 0.0157], ["N", 0.3367, 0.5021, 0.0109], ["N", 0.4947, 0.8336, 0.0145], ["N", 0.5035, 0.3328, 0.0142], ["N", 0.6632, 0.6687, 0.0116], ["N", 0.8351, 0.9983, 0.0139], ["N", 0.6648, 0.16, 0.0137], ["N", 0.8327, 0.5042, 0.014], ["N", 0.0006, 0.8336, 0.0145], ["N", 0.0007, 0.3366, 0.013], ["Ga", 0.168, 0.6668, 0.0557], ["Ga", 0.333, 0.9987, 0.0566], ["Ga", 0.1654, 0.1665, 0.0568], ["Ga", 0.3345, 0.5011, 0.0544], ["Ga", 0.4987, 0.8329, 0.0559], ["Ga", 0.5013, 0.3344, 0.0562], ["Ga", 0.6659, 0.6669, 0.0548], ["Ga", 0.8336, 0.9995, 0.0557], ["Ga", 0.6663, 0.1649, 0.0558], ["Ga", 0.8339, 0.5012, 0.0559], ["Ga", 0.0003, 0.8335, 0.0561], ["Ga", 0.0004, 0.334, 0.0553], ["N", 0.0, 0.5, 0.0697], ["N", 0.1667, 0.8333, 0.0697], ["N", 0.0, 0.0, 0.0697], ["N", 0.1667, 0.3333, 0.0697], ["N", 0.3333, 0.6667, 0.0697], ["N", 0.3333, 0.1667, 0.0697], ["N", 0.5, 0.5, 0.0697], ["N", 0.6667, 0.8333, 0.0697], ["N", 0.5, 0.0, 0.0697], ["N", 0.6667, 0.3333, 0.0697], ["N", 0.8333, 0.6667, 0.0697], ["N", 0.8333, 0.1667, 0.0697], ["Ga", 0.0, 0.5, 0.1118], ["Ga", 0.1667, 0.8333, 0.1118], ["Ga", 0.0, 0.0, 0.1118], ["Ga", 0.1667, 0.3333, 0.1118], ["Ga", 0.3333, 0.6667, 0.1118], ["Ga", 0.3333, 0.1667, 0.1118], ["Ga", 0.5, 0.5, 0.1118], ["Ga", 0.6667, 0.8333, 0.1118], ["Ga", 0.5, 0.0, 0.1118], ["Ga", 0.6667, 0.3333, 0.1118], ["Ga", 0.8333, 0.6667, 0.1118], ["Ga", 0.8333, 0.1667, 0.1118], ["N", 0.1667, 0.6667, 0.1256], ["N", 0.3333, 1.0, 0.1256], ["N", 0.1667, 0.1667, 0.1256], ["N", 0.3333, 0.5, 0.1256], ["N", 0.5, 0.8333, 0.1256], ["N", 0.5, 0.3333, 0.1256], ["N", 0.6667, 0.6667, 0.1256], ["N", 0.8333, 1.0, 0.1256], ["N", 0.6667, 0.1667, 0.1256], ["N", 0.8333, 0.5, 0.1256], ["N", 0.0, 0.8333, 0.1256], ["N", 1.0, 0.3333, 0.1256], ["Ga", 0.1667, 0.6667, 0.1678], ["Ga", 0.3333, 1.0, 0.1678], ["Ga", 0.1667, 0.1667, 0.1678], ["Ga", 0.3333, 0.5, 0.1678], ["Ga", 0.5, 0.8333, 0.1678], ["Ga", 0.5, 0.3333, 0.1678], ["Ga", 0.6667, 0.6667, 0.1678], ["Ga", 0.8333, 1.0, 0.1678], ["Ga", 0.6667, 0.1667, 0.1678], ["Ga", 0.8333, 0.5, 0.1678], ["Ga", 0.0, 0.8333, 0.1678], ["Ga", 1.0, 0.3333, 0.1678], ["N", 0.0, 0.5, 0.1816], ["N", 0.1667, 0.8333, 0.1816], ["N", 0.0, 0.0, 0.1816], ["N", 0.1667, 0.3333, 0.1816], ["N", 0.3333, 0.6667, 0.1816], ["N", 0.3333, 0.1667, 0.1816], ["N", 0.5, 0.5, 0.1816], ["N", 0.6667, 0.8333, 0.1816], ["N", 0.5, 0.0, 0.1816], ["N", 0.6667, 0.3333, 0.1816], ["N", 0.8333, 0.6667, 0.1816], ["N", 0.8333, 0.1667, 0.1816], ["Ga", 0.0, 0.5, 0.2237], ["Ga", 0.1667, 0.8333, 0.2237], ["Ga", 0.0, 0.0, 0.2237], ["Ga", 0.1667, 0.3333, 0.2237], ["Ga", 0.3333, 0.6667, 0.2237], ["Ga", 0.3333, 0.1667, 0.2237], ["Ga", 0.5, 0.5, 0.2237], ["Ga", 0.6667, 0.8333, 0.2237], ["Ga", 0.5, 0.0, 0.2237], ["Ga", 0.6667, 0.3333, 0.2237], ["Ga", 0.8333, 0.6667, 0.2237], ["Ga", 0.8333, 0.1667, 0.2237], ["N", 0.1667, 0.6667, 0.2375], ["N", 0.3333, 1.0, 0.2375], ["N", 0.1667, 0.1667, 0.2375], ["N", 0.3333, 0.5, 0.2375], ["N", 0.5, 0.8333, 0.2375], ["N", 0.5, 0.3333, 0.2375], ["N", 0.6667, 0.6667, 0.2375], ["N", 0.8333, 1.0, 0.2375], ["N", 0.6667, 0.1667, 0.2375], ["N", 0.8333, 0.5, 0.2375], ["N", 0.0, 0.8333, 0.2375], ["N", 1.0, 0.3333, 0.2375], ["H", 0.3333, 1.0, 0.2594], ["H", 0.1667, 0.1667, 0.2594], ["H", 0.3333, 0.5, 0.2594], ["H", 0.5, 0.8333, 0.2594], ["H", 0.6667, 0.6667, 0.2594], ["H", 0.6667, 0.1667, 0.2594], ["H", 0.8333, 0.5, 0.2594], ["H", 0.0, 0.8333, 0.2594], ["H", 1.0, 0.3333, 0.2594], ["O", 0.3144, 0.3664, 0.6967], ["O", 0.3218, 0.1816, 0.6517], ["O", 0.8744, 0.6389, 0.8195], ["Ta", 0.9453, 0.8079, 0.8395], ["O", 0.2689, 0.6493, 0.8578], ["O", 0.1817, 0.2943, 0.962], ["O", 0.7598, 0.6106, 0.7186], ["O", 0.6331, 0.8912, 0.9637], ["Si", 0.2937, 0.9956, 0.9487], ["O", 0.6275, 0.3121, 0.6986], ["Ta", 0.4977, 0.8637, 0.936], ["O", 0.2908, 0.4832, 0.8214], ["Ta", 0.1964, 0.1835, 0.9338], ["O", 0.0207, 0.5535, 0.9621], ["Si", 0.3524, 0.3394, 0.6638], ["O", 0.8142, 0.8996, 0.9274], ["Si", 0.3727, 0.5911, 0.8476], ["O", 0.5367, 0.0688, 0.8018], ["O", 0.3622, 0.7144, 0.9577], ["Ta", 0.7154, 0.4882, 0.7988], ["O", 0.8865, 0.1512, 0.6413], ["O", 0.6923, 0.8927, 0.7413], ["O", 0.88, 0.2757, 0.9096], ["O", 0.9189, 0.5377, 0.6947], ["O", 0.963, 0.9545, 0.6442], ["O", 0.5667, 0.2996, 0.9179], ["Ta", 0.0507, 0.3968, 0.755], ["O", 0.1266, 0.4591, 0.7069], ["O", 0.4134, 0.5186, 0.8733], ["O", 0.2404, 0.4479, 0.7525], ["O", 0.3187, 0.0975, 0.8065], ["O", 0.1823, 0.8783, 0.646], ["Ta", 0.2362, 0.9764, 0.68], ["Ta", 0.7605, 0.082, 0.7334], ["Ta", 0.8354, 0.9911, 0.6627], ["O", 0.7715, 0.12, 0.8263], ["O", 0.6533, 0.078, 0.9263], ["O", 0.338, 0.9071, 0.8388], ["Si", 0.3727, 0.9858, 0.8083], ["O", 0.5232, 0.4481, 0.6641], ["O", 0.1479, 0.0679, 0.698], ["O", 0.7575, 0.1332, 0.7719], ["O", 0.0465, 0.3656, 0.7946], ["O", 0.8624, 0.7086, 0.9605], ["Ta", 0.3445, 0.531, 0.7174], ["Ta", 0.0438, 0.0586, 0.7307], ["O", 0.1552, 0.2079, 0.8078], ["Si", 0.1701, 0.0773, 0.7967], ["O", 0.68, 0.7512, 0.6782], ["Ta", 0.9806, 0.425, 0.6811], ["O", 0.7671, 0.6187, 0.6414], ["O", 0.5195, 0.5964, 0.7337], ["Si", 0.6368, 0.6142, 0.6576], ["Si", 0.7026, 0.1707, 0.8013], ["O", 0.1702, 0.8426, 0.9602], ["O", 0.8956, 0.052, 0.702], ["Ta", 0.715, 0.7238, 0.7416], ["O", 0.0255, 0.481, 0.6435], ["Ta", 0.9943, 0.6455, 0.9312], ["O", 0.3465, 0.7294, 0.6382], ["O", 0.5532, 0.778, 0.9067], ["O", 0.7506, 0.3324, 0.8059], ["O", 0.779, 0.7387, 0.8631], ["Ta", 0.2277, 0.7698, 0.7465], ["Ta", 0.7554, 0.4354, 0.7233], ["O", 0.5278, 0.636, 0.6357], ["O", 0.5356, 0.4607, 0.9597], ["O", 0.0826, 0.594, 0.7566], ["O", 0.8245, 0.2458, 0.6854], ["O", 0.8804, 0.155, 0.9623], ["O", 0.4376, 0.9934, 0.9587], ["O", 0.056, 0.2953, 0.8486], ["O", 0.9853, 0.8062, 0.9159], ["O", 0.123, 0.6685, 0.9029], ["Si", 0.9179, 0.8538, 0.941], ["O", 0.6161, 0.1002, 0.7215], ["O", 0.0879, 0.815, 0.8608], ["O", 0.0276, 0.9927, 0.9602], ["O", 0.9409, 0.9879, 0.8431], ["O", 0.7253, 0.6632, 0.7769], ["O", 0.2481, 0.0392, 0.9192], ["O", 0.3536, 0.3321, 0.9169], ["O", 0.3104, 0.1363, 0.9655], ["O", 0.5178, 0.9889, 0.6444], ["O", 0.3833, 0.8837, 0.9022], ["O", 0.7373, 0.3176, 0.9656], ["O", 0.6491, 0.9718, 0.6821], ["O", 0.2604, 0.3736, 0.6417], ["Ta", 0.512, 0.7981, 0.6588], ["Ta", 0.6, 0.6781, 0.8806], ["O", 0.6857, 0.8906, 0.6343], ["O", 0.8378, 0.4901, 0.9166], ["O", 0.3494, 0.7177, 0.7366], ["O", 0.0514, 0.9199, 0.8054], ["O", 0.2982, 0.8792, 0.7799], ["Ta", 0.7294, 0.29, 0.927], ["Si", 0.5182, 0.4147, 0.9263], ["Si", 0.1433, 0.3407, 0.8185], ["O", 0.4057, 0.6667, 0.6878], ["O", 0.6709, 0.4111, 0.7592], ["O", 0.564, 0.441, 0.8176], ["O", 0.6115, 0.553, 0.9069], ["O", 0.5308, 0.7228, 0.844], ["O", 0.9911, 0.1968, 0.7441], ["Ta", 0.2506, 0.7943, 0.8738], ["O", 0.9225, 0.8763, 0.738], ["O", 0.8748, 0.3556, 0.7368], ["O", 0.1912, 0.8449, 0.7118], ["O", 0.4207, 0.0598, 0.6872], ["Ta", 0.8483, 0.0938, 0.9247], ["Ta", 0.8915, 0.115, 0.8532], ["Ta", 0.6169, 0.1434, 0.6758], ["O", 0.6542, 0.2637, 0.6443], ["O", 0.0413, 0.1498, 0.9109], ["O", 0.7782, 0.0297, 0.8835], ["O", 0.1684, 0.0902, 0.7612]]}, "structure_after_r2scan": {"lattice_angstrom": [[9.567, 5.524, 0.0], [-9.567, 5.524, 0.0], [0.0, 0.0, 46.442]], "sites_fractional": [["Ga", 0.0068, 0.503, 0.6029], ["Ga", 0.1669, 0.8345, 0.6059], ["Ga", 0.0001, 0.9999, 0.6046], ["Ga", 0.1776, 0.3372, 0.6046], ["Ga", 0.3369, 0.6747, 0.6014], ["Ga", 0.3341, 0.1667, 0.6073], ["Ga", 0.5002, 0.5113, 0.6018], ["Ga", 0.6711, 0.8375, 0.5992], ["Ga", 0.5049, 0.0023, 0.6025], ["Ga", 0.6768, 0.3294, 0.6106], ["Ga", 0.8273, 0.6603, 0.6056], ["Ga", 0.844, 0.1748, 0.6014], ["N", 0.1685, 0.6728, 0.59], ["N", 0.3339, 0.0017, 0.5917], ["N", 0.1688, 0.1649, 0.5912], ["N", 0.3343, 0.5067, 0.5886], ["N", 0.505, 0.8389, 0.5878], ["N", 0.5063, 0.338, 0.5947], ["N", 0.6723, 0.6707, 0.5882], ["N", 0.8401, 0.0059, 0.5887], ["N", 0.6737, 0.171, 0.5902], ["N", 0.834, 0.4967, 0.5921], ["N", 0.9972, 0.8301, 0.5923], ["N", 0.0123, 0.3392, 0.5895], ["Ga", 0.1665, 0.6679, 0.5481], ["Ga", 0.3326, 0.0003, 0.549], ["Ga", 0.167, 0.1663, 0.5489], ["Ga", 0.3328, 0.5005, 0.5474], ["Ga", 0.5004, 0.8344, 0.5468], ["Ga", 0.5017, 0.333, 0.5501], ["Ga", 0.6681, 0.667, 0.5471], ["Ga", 0.8351, 0.0014, 0.5473], ["Ga", 0.6677, 0.1682, 0.5484], ["Ga", 0.8321, 0.4986, 0.5494], ["Ga", 0.9991, 0.8324, 0.5493], ["Ga", 0.0025, 0.3345, 0.5479], ["N", 0.0, 0.5, 0.5344], ["N", 0.1667, 0.8333, 0.5344], ["N", 0.0, 0.0, 0.5344], ["N", 0.1667, 0.3333, 0.5344], ["N", 0.3333, 0.6667, 0.5344], ["N", 0.3333, 0.1667, 0.5344], ["N", 0.5, 0.5, 0.5344], ["N", 0.6667, 0.8333, 0.5344], ["N", 0.5, 0.0, 0.5344], ["N", 0.6667, 0.3333, 0.5344], ["N", 0.8333, 0.6667, 0.5344], ["N", 0.8333, 0.1667, 0.5344], ["Ga", 0.0, 0.5, 0.4923], ["Ga", 0.1667, 0.8333, 0.4923], ["Ga", 0.0, 0.0, 0.4923], ["Ga", 0.1667, 0.3333, 0.4923], ["Ga", 0.3333, 0.6667, 0.4923], ["Ga", 0.3333, 0.1667, 0.4923], ["Ga", 0.5, 0.5, 0.4923], ["Ga", 0.6667, 0.8333, 0.4923], ["Ga", 0.5, 0.0, 0.4923], ["Ga", 0.6667, 0.3333, 0.4923], ["Ga", 0.8333, 0.6667, 0.4923], ["Ga", 0.8333, 0.1667, 0.4923], ["N", 0.1667, 0.6667, 0.4785], ["N", 0.3333, 1.0, 0.4785], ["N", 0.1667, 0.1667, 0.4785], ["N", 0.3333, 0.5, 0.4785], ["N", 0.5, 0.8333, 0.4785], ["N", 0.5, 0.3333, 0.4785], ["N", 0.6667, 0.6667, 0.4785], ["N", 0.8333, 1.0, 0.4785], ["N", 0.6667, 0.1667, 0.4785], ["N", 0.8333, 0.5, 0.4785], ["N", 0.0, 0.8333, 0.4785], ["N", 1.0, 0.3333, 0.4785], ["Ga", 0.1667, 0.6667, 0.4364], ["Ga", 0.3333, 1.0, 0.4364], ["Ga", 0.1667, 0.1667, 0.4364], ["Ga", 0.3333, 0.5, 0.4364], ["Ga", 0.5, 0.8333, 0.4364], ["Ga", 0.5, 0.3333, 0.4364], ["Ga", 0.6667, 0.6667, 0.4364], ["Ga", 0.8333, 1.0, 0.4364], ["Ga", 0.6667, 0.1667, 0.4364], ["Ga", 0.8333, 0.5, 0.4364], ["Ga", 0.0, 0.8333, 0.4364], ["Ga", 1.0, 0.3333, 0.4364], ["N", 0.0, 0.5, 0.4226], ["N", 0.1667, 0.8333, 0.4226], ["N", 0.0, 0.0, 0.4226], ["N", 0.1667, 0.3333, 0.4226], ["N", 0.3333, 0.6667, 0.4226], ["N", 0.3333, 0.1667, 0.4226], ["N", 0.5, 0.5, 0.4226], ["N", 0.6667, 0.8333, 0.4226], ["N", 0.5, 0.0, 0.4226], ["N", 0.6667, 0.3333, 0.4226], ["N", 0.8333, 0.6667, 0.4226], ["N", 0.8333, 0.1667, 0.4226], ["Ga", 0.0, 0.5, 0.3804], ["Ga", 0.1667, 0.8333, 0.3804], ["Ga", 0.0, 0.0, 0.3804], ["Ga", 0.1667, 0.3333, 0.3804], ["Ga", 0.3333, 0.6667, 0.3804], ["Ga", 0.3333, 0.1667, 0.3804], ["Ga", 0.5, 0.5, 0.3804], ["Ga", 0.6667, 0.8333, 0.3804], ["Ga", 0.5, 0.0, 0.3804], ["Ga", 0.6667, 0.3333, 0.3804], ["Ga", 0.8333, 0.6667, 0.3804], ["Ga", 0.8333, 0.1667, 0.3804], ["N", 0.1667, 0.6667, 0.3667], ["N", 0.3333, 1.0, 0.3667], ["N", 0.1667, 0.1667, 0.3667], ["N", 0.3333, 0.5, 0.3667], ["N", 0.5, 0.8333, 0.3667], ["N", 0.5, 0.3333, 0.3667], ["N", 0.6667, 0.6667, 0.3667], ["N", 0.8333, 1.0, 0.3667], ["N", 0.6667, 0.1667, 0.3667], ["N", 0.8333, 0.5, 0.3667], ["N", 0.0, 0.8333, 0.3667], ["N", 1.0, 0.3333, 0.3667], ["H", 0.3333, 1.0, 0.3447], ["H", 0.1667, 0.1667, 0.3447], ["H", 0.3333, 0.5, 0.3447], ["H", 0.5, 0.8333, 0.3447], ["H", 0.6667, 0.6667, 0.3447], ["H", 0.6667, 0.1667, 0.3447], ["H", 0.8333, 0.5, 0.3447], ["H", 0.0, 0.8333, 0.3447], ["H", 1.0, 0.3333, 0.3447], ["Ga", 0.9972, 0.5006, 0.0001], ["Ga", 0.1611, 0.8263, 0.0011], ["Ga", 0.001, 0.9978, 0.0008], ["Ga", 0.1637, 0.3279, 0.0], ["Ga", 0.331, 0.6669, 0.9974], ["Ga", 0.3289, 0.1635, 0.0045], ["Ga", 0.4995, 0.4918, 0.997], ["Ga", 0.6581, 0.8364, 0.9995], ["Ga", 0.4907, 0.9953, 0.0], ["Ga", 0.6674, 0.3283, 0.0013], ["Ga", 0.8303, 0.6676, 0.0005], ["Ga", 0.8324, 0.1624, 0.9994], ["N", 0.1665, 0.6634, 0.0139], ["N", 0.3279, 0.9944, 0.0153], ["N", 0.162, 0.1634, 0.0159], ["N", 0.3342, 0.499, 0.0111], ["N", 0.4914, 0.831, 0.0144], ["N", 0.5008, 0.3297, 0.0142], ["N", 0.6602, 0.6662, 0.0117], ["N", 0.8318, 0.9951, 0.0136], ["N", 0.6625, 0.1571, 0.0137], ["N", 0.8294, 0.5002, 0.014], ["N", 0.9978, 0.8304, 0.0148], ["N", 0.9978, 0.3331, 0.0129], ["Ga", 0.1676, 0.6665, 0.0557], ["Ga", 0.333, 0.9985, 0.0566], ["Ga", 0.1652, 0.1661, 0.0569], ["Ga", 0.3341, 0.5007, 0.0544], ["Ga", 0.4983, 0.8329, 0.0558], ["Ga", 0.5009, 0.334, 0.0561], ["Ga", 0.6653, 0.6667, 0.0548], ["Ga", 0.8331, 0.9991, 0.0556], ["Ga", 0.6659, 0.1644, 0.0558], ["Ga", 0.8333, 0.5006, 0.0559], ["Ga", 0.0001, 0.8333, 0.0562], ["Ga", 0.9998, 0.3335, 0.0553], ["N", 0.0, 0.5, 0.0697], ["N", 0.1667, 0.8333, 0.0697], ["N", 0.0, 0.0, 0.0697], ["N", 0.1667, 0.3333, 0.0697], ["N", 0.3333, 0.6667, 0.0697], ["N", 0.3333, 0.1667, 0.0697], ["N", 0.5, 0.5, 0.0697], ["N", 0.6667, 0.8333, 0.0697], ["N", 0.5, 0.0, 0.0697], ["N", 0.6667, 0.3333, 0.0697], ["N", 0.8333, 0.6667, 0.0697], ["N", 0.8333, 0.1667, 0.0697], ["Ga", 0.0, 0.5, 0.1118], ["Ga", 0.1667, 0.8333, 0.1118], ["Ga", 0.0, 0.0, 0.1118], ["Ga", 0.1667, 0.3333, 0.1118], ["Ga", 0.3333, 0.6667, 0.1118], ["Ga", 0.3333, 0.1667, 0.1118], ["Ga", 0.5, 0.5, 0.1118], ["Ga", 0.6667, 0.8333, 0.1118], ["Ga", 0.5, 0.0, 0.1118], ["Ga", 0.6667, 0.3333, 0.1118], ["Ga", 0.8333, 0.6667, 0.1118], ["Ga", 0.8333, 0.1667, 0.1118], ["N", 0.1667, 0.6667, 0.1256], ["N", 0.3333, 1.0, 0.1256], ["N", 0.1667, 0.1667, 0.1256], ["N", 0.3333, 0.5, 0.1256], ["N", 0.5, 0.8333, 0.1256], ["N", 0.5, 0.3333, 0.1256], ["N", 0.6667, 0.6667, 0.1256], ["N", 0.8333, 1.0, 0.1256], ["N", 0.6667, 0.1667, 0.1256], ["N", 0.8333, 0.5, 0.1256], ["N", 0.0, 0.8333, 0.1256], ["N", 1.0, 0.3333, 0.1256], ["Ga", 0.1667, 0.6667, 0.1678], ["Ga", 0.3333, 1.0, 0.1678], ["Ga", 0.1667, 0.1667, 0.1678], ["Ga", 0.3333, 0.5, 0.1678], ["Ga", 0.5, 0.8333, 0.1678], ["Ga", 0.5, 0.3333, 0.1678], ["Ga", 0.6667, 0.6667, 0.1678], ["Ga", 0.8333, 1.0, 0.1678], ["Ga", 0.6667, 0.1667, 0.1678], ["Ga", 0.8333, 0.5, 0.1678], ["Ga", 0.0, 0.8333, 0.1678], ["Ga", 1.0, 0.3333, 0.1678], ["N", 0.0, 0.5, 0.1816], ["N", 0.1667, 0.8333, 0.1816], ["N", 0.0, 0.0, 0.1816], ["N", 0.1667, 0.3333, 0.1816], ["N", 0.3333, 0.6667, 0.1816], ["N", 0.3333, 0.1667, 0.1816], ["N", 0.5, 0.5, 0.1816], ["N", 0.6667, 0.8333, 0.1816], ["N", 0.5, 0.0, 0.1816], ["N", 0.6667, 0.3333, 0.1816], ["N", 0.8333, 0.6667, 0.1816], ["N", 0.8333, 0.1667, 0.1816], ["Ga", 0.0, 0.5, 0.2237], ["Ga", 0.1667, 0.8333, 0.2237], ["Ga", 0.0, 0.0, 0.2237], ["Ga", 0.1667, 0.3333, 0.2237], ["Ga", 0.3333, 0.6667, 0.2237], ["Ga", 0.3333, 0.1667, 0.2237], ["Ga", 0.5, 0.5, 0.2237], ["Ga", 0.6667, 0.8333, 0.2237], ["Ga", 0.5, 0.0, 0.2237], ["Ga", 0.6667, 0.3333, 0.2237], ["Ga", 0.8333, 0.6667, 0.2237], ["Ga", 0.8333, 0.1667, 0.2237], ["N", 0.1667, 0.6667, 0.2375], ["N", 0.3333, 1.0, 0.2375], ["N", 0.1667, 0.1667, 0.2375], ["N", 0.3333, 0.5, 0.2375], ["N", 0.5, 0.8333, 0.2375], ["N", 0.5, 0.3333, 0.2375], ["N", 0.6667, 0.6667, 0.2375], ["N", 0.8333, 1.0, 0.2375], ["N", 0.6667, 0.1667, 0.2375], ["N", 0.8333, 0.5, 0.2375], ["N", 0.0, 0.8333, 0.2375], ["N", 1.0, 0.3333, 0.2375], ["H", 0.3333, 1.0, 0.2594], ["H", 0.1667, 0.1667, 0.2594], ["H", 0.3333, 0.5, 0.2594], ["H", 0.5, 0.8333, 0.2594], ["H", 0.6667, 0.6667, 0.2594], ["H", 0.6667, 0.1667, 0.2594], ["H", 0.8333, 0.5, 0.2594], ["H", 0.0, 0.8333, 0.2594], ["H", 1.0, 0.3333, 0.2594], ["O", 0.2841, 0.3131, 0.6942], ["O", 0.3152, 0.1616, 0.6478], ["O", 0.831, 0.6034, 0.8154], ["Ta", 0.9115, 0.7702, 0.8365], ["O", 0.2445, 0.627, 0.8573], ["O", 0.1694, 0.283, 0.9627], ["O", 0.7285, 0.5665, 0.7175], ["O", 0.6195, 0.8812, 0.9633], ["Si", 0.2856, 0.988, 0.9488], ["O", 0.5777, 0.2683, 0.6968], ["Ta", 0.4849, 0.8518, 0.9352], ["O", 0.2567, 0.4491, 0.8226], ["Ta", 0.1843, 0.1727, 0.9344], ["O", 0.0065, 0.5439, 0.9621], ["Si", 0.3365, 0.3078, 0.6613], ["O", 0.8028, 0.89, 0.9289], ["Si", 0.3449, 0.5641, 0.8475], ["O", 0.5056, 0.0146, 0.7966], ["O", 0.3506, 0.7048, 0.9577], ["Ta", 0.6684, 0.449, 0.7958], ["O", 0.8945, 0.193, 0.6412], ["O", 0.6425, 0.8434, 0.7389], ["O", 0.8616, 0.2607, 0.9081], ["O", 0.8723, 0.4675, 0.6936], ["O", 0.9602, 0.9909, 0.6442], ["O", 0.549, 0.2857, 0.9181], ["Ta", 0.9816, 0.3203, 0.7584], ["O", 0.0784, 0.3919, 0.6945], ["O", 0.3867, 0.4973, 0.8741], ["O", 0.165, 0.3767, 0.7477], ["O", 0.3022, 0.0618, 0.7997], ["O", 0.1487, 0.8332, 0.6461], ["Ta", 0.1932, 0.9, 0.6831], ["Ta", 0.7168, 0.0343, 0.73], ["Ta", 0.8255, 0.0181, 0.6615], ["O", 0.7298, 0.0969, 0.8266], ["O", 0.637, 0.0619, 0.9245], ["O", 0.3139, 0.8866, 0.838], ["Si", 0.3439, 0.9428, 0.8054], ["O", 0.5083, 0.4136, 0.6629], ["O", 0.108, 0.9987, 0.6977], ["O", 0.7409, 0.1016, 0.7705], ["O", 0.006, 0.3039, 0.7978], ["O", 0.8539, 0.701, 0.9609], ["Ta", 0.2807, 0.4633, 0.7141], ["Ta", 0.9967, 0.9976, 0.7292], ["O", 0.149, 0.1773, 0.8077], ["Si", 0.1502, 0.0433, 0.7942], ["O", 0.6301, 0.686, 0.6846], ["Ta", 0.9296, 0.3676, 0.6713], ["O", 0.7634, 0.6112, 0.6434], ["O", 0.4604, 0.5331, 0.7305], ["Si", 0.622, 0.5783, 0.6593], ["Si", 0.6674, 0.1323, 0.7981], ["O", 0.1627, 0.8367, 0.9608], ["O", 0.851, 0.9823, 0.7001], ["Ta", 0.6555, 0.6689, 0.7369], ["O", 0.0201, 0.4905, 0.6417], ["Ta", 0.9768, 0.6312, 0.9309], ["O", 0.3704, 0.74, 0.6387], ["O", 0.5375, 0.7623, 0.906], ["O", 0.7071, 0.2932, 0.8016], ["O", 0.7545, 0.7097, 0.8625], ["Ta", 0.1785, 0.6976, 0.7493], ["Ta", 0.7144, 0.3881, 0.7217], ["O", 0.5243, 0.6147, 0.6372], ["O", 0.5258, 0.4522, 0.9598], ["O", 0.0334, 0.5241, 0.7603], ["O", 0.784, 0.1626, 0.6882], ["O", 0.8646, 0.1475, 0.9613], ["O", 0.4297, 0.9857, 0.9584], ["O", 0.0326, 0.2391, 0.8496], ["O", 0.9742, 0.7962, 0.916], ["O", 0.1035, 0.6489, 0.9027], ["Si", 0.909, 0.8454, 0.9413], ["O", 0.5742, 0.065, 0.7233], ["O", 0.0524, 0.7755, 0.8588], ["O", 0.02, 0.9845, 0.9605], ["O", 0.8792, 0.9358, 0.8341], ["O", 0.6625, 0.6113, 0.7729], ["O", 0.2381, 0.0308, 0.9194], ["O", 0.3396, 0.323, 0.9177], ["O", 0.303, 0.1291, 0.9657], ["O", 0.5203, 0.0295, 0.6413], ["O", 0.3601, 0.8631, 0.9013], ["O", 0.7195, 0.3038, 0.9647], ["O", 0.595, 0.9253, 0.684], ["O", 0.2554, 0.3616, 0.6407], ["Ta", 0.4971, 0.7467, 0.6648], ["Ta", 0.5761, 0.6571, 0.8797], ["O", 0.6792, 0.879, 0.6386], ["O", 0.8196, 0.4762, 0.9167], ["O", 0.2954, 0.6431, 0.7379], ["O", 0.0377, 0.8892, 0.8055], ["O", 0.2572, 0.8163, 0.7813], ["Ta", 0.711, 0.2746, 0.9262], ["Si", 0.5037, 0.4028, 0.9267], ["Si", 0.1205, 0.297, 0.8198], ["O", 0.3507, 0.6118, 0.6871], ["O", 0.6236, 0.3673, 0.7567], ["O", 0.5218, 0.3988, 0.8165], ["O", 0.5935, 0.5384, 0.9066], ["O", 0.5031, 0.6933, 0.8425], ["O", 0.9402, 0.1357, 0.7412], ["Ta", 0.2266, 0.7727, 0.8729], ["O", 0.8741, 0.8217, 0.7395], ["O", 0.8266, 0.3077, 0.7372], ["O", 0.1445, 0.7684, 0.7139], ["O", 0.3787, 0.0019, 0.6872], ["Ta", 0.8375, 0.0844, 0.9238], ["Ta", 0.854, 0.0727, 0.8491], ["Ta", 0.583, 0.1151, 0.6765], ["O", 0.7115, 0.2867, 0.6491], ["O", 0.029, 0.139, 0.912], ["O", 0.7692, 0.0036, 0.8829], ["O", 0.1267, 0.0496, 0.7595]]}, "definitions": "The barrier for holes is the channel's valence edge less the insulator's, and that for electrons is the insulator's conduction edge less the channel's. By our own rule, the glass's valence edge passes over one filled level for every 20 anions, which in oxides usually puts it 0.2 to 0.7 eV under the highest, and with nitrogen can put it further. Its conduction edge passes over up to as many empty levels that are spread over fewer than ten atoms.", "run_times": ["r²SCAN and HSE06 on the channel's crystal (4 atoms): 11 s on 16 vCPUs (Intel Xeon).", "melt, quench and vibrations of the glass with PET-MAD, 6 runs (104 atoms): 1,249 to 1,874 s each on 4 vCPUs (AMD EPYC, Intel Xeon).", "r²SCAN relaxation of the glass in the DFT code, 6 runs (104 atoms): 142 to 403 s each on 16 vCPUs (AMD EPYC, Intel Xeon).", "levels of the glass in the DFT code, once with HSE06 and twice with dielectric-dependent PBE0, 6 runs (104 atoms): 232 to 567 s each on 16 vCPUs (AMD EPYC, Intel Xeon).", "melt and quench of the insulator on the channel with PET-MAD, 10 runs (284 atoms): 684 to 1,584 s each on 16 vCPUs (AMD EPYC, Intel Xeon).", "r²SCAN relaxation of the stack in the DFT code, 10 runs (374 atoms): 424 to 780 s each on 16 vCPUs (AMD EPYC)."]}